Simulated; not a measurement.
{"formula": "TaRhSn", "space_group": "F-43m", "property": "refractive index and optical absorption", "method": {"name": "r²SCAN by independent particles, moved to HSE06's gap, without excitons, local fields, phonons or spin–orbit coupling", "program": "dft", "known_error": "In our tests on 54 crystals with direct gaps over 1.2 eV, it missed the refractive index measured below the gap by 3% on average, while Abbe numbers were about a quarter too high, and absorption near the edge was often only half the measured."}, "notes": ["The onsets share the error of HSE06's gap. In our tests on 13 compounds of Ru, Rh or Os without moments, to which it gave under 2.3 eV, HSE06's gap was always wider than the measured one, by 0.35 eV on average.", "The remaining notes are on the crystal's structure and ground state.", "In an intermetallic compound, boride, carbide or silicide of a transition metal, the gap in r²SCAN can be too wide as well as too narrow.", "With spin–orbit coupling a gap in r²SCAN is usually too narrow, so it needn't be nearer the real one than the gap without."], "caution": "Some of these results are doubtful; see the notes after them.", "values": {"refractive_index_at_long_wavelengths": 4.11, "electronic_permittivity": 16.9, "refractive_index_at_589_nm": 5.44, "abbe_number": null, "onset_of_direct_absorption_at_1_per_μm_eV": 2.09, "onset_above_band_gap_eV": 0.47, "onset_of_direct_absorption_at_10_per_μm_eV": 2.35, "direct_absorption_at_589_nm_per_μm": 1.5, "efficiency_of_an_ideal_solar_cell_0.5_μm_thick_by_direct_absorption_percent": 15.0}, "structure": {"cell": {"a": 6.155}, "sites": [["Ta", "4a", 0, 0, 0], ["Rh", "4c", 0.25, 0.25, 0.25], ["Sn", "4b", 0.5, 0.5, 0.5]], "relaxed_in": "r²SCAN", "starting_structure": "a calculated one from the Materials Project"}, "ground_state": {"method": "r²SCAN", "program": "dft", "energy_above_hull_meV_per_atom": 0, "magnetic_order": "none"}, "notes_on_the_results": {"notes": ["Every transition is moved up by 0.41 eV, which makes the least direct gap 2.09 eV, as in HSE06. The band gap in HSE06 is 1.62 eV, and without phonons nothing is absorbed between the two.", "The transition across r²SCAN's least direct gap, at X, is allowed: its Kane energy 2|p|²/m is 4.0 eV, as a mean over polarisations. That is summed over the 2 transitions within about 0.03 eV of the lowest.", "Up to 9 eV, the mean ε₂, smoothed, has peaks of 55 at 3.0 eV, 14 at 4.5 eV and 24 at 5.7 eV.", "Light of 589 nm lies above the direct gap, so the index there is the real part of a complex one, which we haven't tested and which can change fast with the wavelength. The index rises by 1.6086 from 656 to 486 nm, for an Abbe number of 2.8, which doesn't count, since the crystal absorbs at or near those wavelengths.", "Sunlight (AM1.5G) offers 24.8 mA/cm² above the band gap of 1.62 eV, of which a film 500 nm thick on a mirror, with no reflection at its front, absorbs 12.5. With only the radiative loss of a perfect absorber with that gap, a film's efficiency would be 15.0%. That counts only direct absorption. With so indirect a gap a real film also absorbs with a phonon's help, as silicon does, and could be far more efficient.", "Spin–orbit coupling, which is left out, narrows the least direct gap by 0.30 eV, and may move the onsets by as much. The absorption at 589 nm could then be much stronger."]}, "run_times": {"this_property": ["HSE06 single point with band energies (3 atoms, 6×6×6 k-mesh, bands at 1 k-point): 9 s on 16 vCPUs (AMD EPYC).", "r²SCAN single point with independent-particle optics, 2 runs (3 atoms, 7×7×7 k-mesh): 3 s (1 k-point for the optics, 16 empty bands) and 9 s (23 empty bands) on 4 vCPUs (AMD EPYC).", "Together these used 3.2 vCPU-minutes."]}}